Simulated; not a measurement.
{"formula": "Ca5Au4Zn", "space_group": "P4/mmm", "property": "plasma frequency and Fermi velocity", "method": {"name": "r²SCAN", "program": "The DFT code and BoltzTraP2 26.3.1", "known_error": "In our tests on 28 metals, its plasma frequencies missed the measured ones by 13% in the median and were mostly too high, most of all in the magnets Fe and FeSn, at 1.7 and 2.6 times the measured."}, "notes": ["BoltzTraP2 interpolated the bands from 1444 irreducible k-points. The sums over the Fermi surface are at 300 K, without spin–orbit coupling. The plasma frequency is Drude's, unscreened. All electrons are taken to have one mean free path λ, which isn't calculated. Correlations that make electrons heavier are left out."], "values": {"plasma_frequency_eV": 6.1, "rms_fermi_velocity_1e5_m_per_s": 6.93, "resistivity_times_mean_free_path_1e-16_ohm_m2": 10.3, "lowest_plasma_frequency_eV": 5.98, "highest_plasma_frequency_eV": 6.16, "resistivity_times_mean_free_path_along_best_axis_1e-16_ohm_m2": 9.93, "resistivity_times_mean_free_path_along_worst_axis_1e-16_ohm_m2": 11.2}, "structure": {"cell": {"a": 3.622, "c": 18.001}, "sites": [["Ca", "1a", 0, 0, 0], ["Ca", "2g", 0, 0, 0.1988], ["Ca", "2g", 0, 0, 0.3968], ["Au", "2h", 0.5, 0.5, 0.0992], ["Au", "2h", 0.5, 0.5, 0.2992], ["Zn", "1d", 0.5, 0.5, 0.5]], "relaxed_in": "r²SCAN", "starting_structure": "a calculated one from the Alexandria database"}, "ground_state": {"method": "r²SCAN", "program": "dft", "energy_above_hull_meV_per_atom": 53, "magnetic_order": "none"}, "notes_on_the_results": {"notes": ["The plasma frequency is 6.16 eV in the ab plane and 5.98 along c, with a root mean square of 6.10. On their own k-mesh, these sums have 0.70 states per eV and atom at the Fermi level.", "The resistivity times λ is 9.93 × 10⁻¹⁶ Ω m² in the ab plane and 11.2 along c, with a harmonic mean of 10.3."]}, "run_times": {"this_property": ["r²SCAN single point with band energies (10 atoms, 256 k-points, bands at 45 k-points): 18 s on 4 vCPUs (AMD EPYC).", "r²SCAN single point with band energies, 9 runs (10 atoms, 256 k-points): from 12 s (bands at 108 k-points) to 25 s (bands at 570 k-points) on 16 vCPUs (AMD EPYC), summing to 2.8 min.", "BoltzTraP2, band interpolation and Boltzmann transport, 5 runs (10 atoms): from 15 s (10 bands, 45 irreducible k-points) to 33 s (11 bands, 1,444 irreducible k-points) on 4 vCPUs (AMD EPYC), summing to 1.9 min.", "Together these used 54 vCPU-minutes."]}}